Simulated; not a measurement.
{"formula": "La2ZrPt4Ge3", "space_group": "P-4m2", "property": "Bader charges", "method": {"name": "r²SCAN, with Bader's analysis of the density", "program": "our DFT code", "known_error": "In our tests on over 100 crystals, our DFT code's and VASP's mean charges of an element differed by 0.01 e in the median, and by about 0.3 e at most, in perchlorates, where our DFT code's match a calculation with all the electrons."}, "notes": ["Sites are numbered by element in the order of the structure's list, and are given only where an element's atoms differ by 0.05 e or more.", "A Bader charge is not an oxidation state: in a salt it's usually smaller, and in an alloy it also counts how the atoms share the space.", "Our own script averages the atoms' charges, and gives any maximum of the density on a bond between two like atoms of a non-metal or metalloid to those atoms.", "Electrons between the atoms, as in an electride, count as an atom's unless the density has a maximum there.", "The values leave out spin–orbit coupling."], "values": {"mean_charges_e": {"La": 1.61, "Zr": 1.56, "Pt": -1.27, "Ge": 0.1}, "charges_of_unlike_sites_e": {"Pt1": -0.92, "Pt2": -0.9, "Pt3": -1.63, "Ge1": -0.17, "Ge2": 0.24}, "mean_basin_volumes_Å3": {"La": 21.3, "Zr": 14.6, "Pt": 23.9, "Ge": 16.5}}, "structure": {"cell": {"a": 4.368, "c": 10.617}, "sites": [["La", "2g", 0, 0.5, 0.2651], ["Zr", "1a", 0, 0, 0], ["Pt", "1c", 0.5, 0.5, 0.5], ["Pt", "1d", 0, 0, 0.5], ["Pt", "2g", 0, 0.5, 0.8571], ["Ge", "1b", 0.5, 0.5, 0], ["Ge", "2g", 0, 0.5, 0.6254]], "relaxed_in": "r²SCAN", "starting_structure": "a calculated one from the Alexandria database"}, "ground_state": {"method": "r²SCAN", "program": "our DFT code", "energy_above_hull_meV_per_atom": 99, "magnetic_order": "none"}, "run_times": {"this_property": ["Our DFT code, r²SCAN single point with Bader charges (10 atoms, 432 k-points): 70 s on 4 vCPUs (Intel Xeon)."]}}